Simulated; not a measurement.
{"step": "Ni(tmeda)Cl2* + AlH3* → Ni(tmeda)Cl* + AlH3Cl*", "abbreviations": {"tmeda": "tetramethylethylenediamine, C6H16N2"}, "face": "Ni(111)", "about": "Part of a network of reactions for the thermal atomic layer deposition of Ni on itself. The slab was cut from the crystal at rev-vdW-DF2's lattice (a = 3.497 Å), and is 6.1 Å thick, with its lowest 50% of atoms held. It's a magnet in rev-vdW-DF2, with up to 0.7 μB on an atom, and the learned potentials that proposed its structures take no spin. In rev-vdW-DF2's tests of this slab with Cl, CO and an adatom, a finer k-mesh than the energies' moved an energy of adsorption by up to 0.01 eV (0.8%), a wider cell (where the site was the same) by 0.007 eV (0.4%), and more held layers by 0.01 eV (0.6%), where the percentages are of those energies' mean size. r²SCAN+rVV10 makes the clean slab a stronger magnet than rev-vdW-DF2 does (0.81 μB an atom against 0.65), and can stand apart on it: counted from CH₄ and H₂, it puts a C atom 0.48 eV higher, against at most 0.13 on the pure metals without spin.", "method": "Plane-wave PAW DFT in our DFT code. rev-vdW-DF2 made the structures and vibrations, from starts that learned potentials proposed, and r²SCAN+rVV10, optB88-vdW and RPBE are single points on those structures. optB88-vdW is close kin to rev-vdW-DF2, so their agreement shows little, and RPBE has no dispersion, so it binds large fragments too weakly. A star marks what is adsorbed. Each fragment is alone in its cell on a clean face, where a film that grows is crowded and rough. Energies are electronic, with no zero-point energy unless they say so. The slab is Ni100, with its lowest 50 atoms held, in a cell of 1.32 nm² by 25 Å, with a dipole correction. Its k-mesh is 2×2 shifted for structures and 2×2 shifted for energies, which are extrapolated from a Gaussian smearing of 0.2 eV. Each energy had a search for lower electronic states. rev-vdW-DF2's also tested for a magnet, and the other methods have spin only where it found one. Reactants and products are each at their lowest found, and apart, from runs that aren't among those timed here. For a metal complex that any cycle doses, a whole silane, H2, O2, O3 and N2O, that is only among the forms in which it lands from the gas.", "search": "The learned potential PET-MAD began 36 scans and 80 guesses with the bonds half made, and refined the lowest.", "known_errors": ["Against 9 binding energies of H, O and small molecules on Ru, Rh and Ir, derived from measurements, the mean absolute error was 0.33 eV (29% of the mean size) in rev-vdW-DF2, 0.49 (43%) in r²SCAN+rVV10, 0.33 (29%) in optB88-vdW and 0.29 (25%) in RPBE. In rev-vdW-DF2, all of them were too strong. RPBE's error is mostly that of NH₃ and two alkanes, which it binds too weakly or not at all. In rev-vdW-DF2, 7 differences between them of over 0.2 eV (0.61 on average) were 25% off, and 100% had the right sign. So rev-vdW-DF2 missed our pass mark (0.2 eV and 25%, with differences under 50% off and 85% right in sign). Trends between faces are barely tested. No measured case had a halogen, a precursor or a large ligand, or was on Mo or a compound.", "In all 26 whole reactions that were checked against tabulated enthalpies (of metal halides, carbonyls and RuO₄), all four methods put the way from the gaseous precursor to the film too far uphill, by a mean 1.6 to 1.9 eV a molecule (47% to 57% of the mean size). Their spread doesn't show this error, and how it's shared among the steps is unknown.", "A random 162 steps were searched again on PET-MAD alone, about three times as hard and from another seed. In rev-vdW-DF2 its top was over 0.1 eV lower (about 14% of a typical barrier) in 24, and that much higher in 11. Only 10 of the lower ones were converged saddles that lead to the products, and those were at most 0.5 eV lower.", "As a test of the program alone, VASP made r²SCAN+rVV10 single points on the same structures for 1099 steps of smaller fragments without spin. Its barriers differed from our DFT code's by a mean 0.004 eV (0.6% of their mean size), and by at most 0.03."], "outcome": "Its barrier is unknown, which doesn't show that the step is slow. The search with the potential found no path from these reactants to these products.", "notes": ["AlH3Cl* has no energy, as it relaxed to AlCl* + 3 H*.", "Ni(tmeda)Cl2* is taken as it lands from the gas, with no full bond from its Ni to the slab. A form with one may be much lower, and may be the one in which it lands on another face.", "Whatever has over nine atoms other than H is in a wider cell than the rest. Each energy is taken against its own cell's clean slab."], "run_times": ["a search for a fragment's poses with the learned potential PET-MAD (127 atoms): 1,421 s on 16 vCPUs (Intel Xeon).", "a search for a step's saddles with the learned potential PET-MAD (131 atoms): 3,241 s on 16 vCPUs (Intel Xeon)."]}